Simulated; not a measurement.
{"formula": "YAu2", "space_group": "Cmcm", "property": "plasma frequency and Fermi velocity", "method": {"name": "r²SCAN", "program": "The DFT code and BoltzTraP2 26.3.1", "known_error": "In our tests on 28 metals, its plasma frequencies missed the measured ones by 13% in the median and were mostly too high, most of all in the magnets Fe and FeSn, at 1.7 and 2.6 times the measured."}, "notes": ["BoltzTraP2 interpolated the bands from 280 irreducible k-points. The sums over the Fermi surface are at 300 K, without spin–orbit coupling. The plasma frequency is Drude's, unscreened. All electrons are taken to have one mean free path λ, which isn't calculated. Correlations that make electrons heavier are left out."], "caution": "The crystal's structure or ground state is in some doubt; see the notes after the results.", "structure": {"cell": {"a": 4.557, "b": 9.529, "c": 5.874}, "sites": [["Y", "4c", 0, 0.3091, 0.25], ["Au", "4a", 0, 0, 0], ["Au", "4c", 0, 0.6206, 0.25]], "relaxed_in": "r²SCAN", "starting_structure": "a calculated one from the Alexandria database"}, "values": {"plasma_frequency_eV": 4.57, "rms_fermi_velocity_1e5_m_per_s": 5.74, "resistivity_times_mean_free_path_1e-16_ohm_m2": 15.6, "lowest_plasma_frequency_eV": 3.65, "highest_plasma_frequency_eV": 5.27, "resistivity_times_mean_free_path_along_best_axis_1e-16_ohm_m2": 12.6, "resistivity_times_mean_free_path_along_worst_axis_1e-16_ohm_m2": 21.3}, "ground_state": {"method": "r²SCAN", "program": "dft", "energy_above_hull_meV_per_atom": 77, "magnetic_order": "none"}, "notes_on_the_results": {"notes": ["The plasma frequency is 5.27 eV along a, 4.63 along c and 3.65 along b, with a root mean square of 4.57. On their own k-mesh, these sums have 0.51 states per eV and atom at the Fermi level.", "The resistivity times λ is 12.6 × 10⁻¹⁶ Ω m² along a, 15.3 along c and 21.3 along b, with a harmonic mean of 15.6.", "The remaining notes are on the crystal's structure and ground state.", "The crystal lies 77 meV per atom above another structure of this formula, one from the Materials Project in space group I4/mmm."]}, "run_times": {"this_property": ["r²SCAN single point with band energies (6 atoms, 384 k-points, bands at 117 k-points): 26 s on 4 vCPUs (Intel Xeon).", "r²SCAN single point with band energies, 2 runs (6 atoms, 384 k-points): 9 s (bands at 320 k-points) and 10 s (bands at 280 k-points) on 16 vCPUs (Intel Xeon).", "BoltzTraP2, band interpolation and Boltzmann transport, 2 runs (6 atoms, 5 bands): 8 s (117 irreducible k-points) and 11 s (280 irreducible k-points) on 4 vCPUs (AMD EPYC).", "Together these used 8.1 vCPU-minutes."]}}